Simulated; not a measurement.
{"formula": "Li2S", "space_group": "Pnma", "property": "large polarons", "method": {"name": "r²SCAN, by Fröhlich's model and Feynman's solution of it, from the band masses, the Born charges and the vibrations at Γ", "program": "dft", "known_error": "In our tests on six simple semiconductors and halides, the electrons' coupling lay within 20% of the value that follows from measurements in five (listed by Devreese, arXiv:cond-mat/0004497) and was half of it in CuCl (whose measured phonon we took from memory), and holes, edges of d or f bands and compounds of Pb, Bi or Po weren't tested."}, "notes": ["Masses are in electron masses, at the polar phonons' energy from each band edge, and α is the Fröhlich coupling. The model leaves out short-range forces, which can trap a carrier whatever its α.", "Here k is in the reciprocal vectors of the cell that is given.", "The remaining notes are on the crystal's structure and ground state.", "A real form can lie above another if it is made at high pressure or temperature. DFT can also misrank two forms, as r²SCAN puts rutile above anatase, and hcp Co above bcc.", "The gap in r²SCAN is typically 20 to 30% too narrow, by our tests."], "structure": {"cell": {"a": 6.292, "b": 3.802, "c": 7.223}, "sites": [["Li", "4c", 0.0205, 0.25, 0.1647], ["Li", "4c", 0.1409, 0.25, 0.5724], ["S", "4c", 0.255, 0.25, 0.8907]], "relaxed_in": "r²SCAN", "starting_structure": "a calculated one from the Materials Project"}, "values": {"electron_frohlich_coupling": 2.86, "electron_polaron_binding_meV": 145, "electron_polaron_mass_m_e": 1.7, "hole_frohlich_coupling": null, "hole_polaron_binding_meV": null, "hole_polaron_mass_m_e": null, "mean_longitudinal_polar_phonon_meV": 49}, "ground_state": {"method": "r²SCAN", "program": "dft", "energy_above_hull_meV_per_atom": 60, "magnetic_order": "none"}, "notes_on_the_results": {"notes": ["ε∞ is 4.09 and ε₀ is 13.9, and 1/ε∞ − 1/ε₀, as a mean over directions, is 0.172. The longitudinal polar modes that screen most lie between 34 and 61 meV.", "Electrons, at a point near k = (0, 0.33, 0): the conductivity mass is 0.85, and α uses ⟨√m⟩² = 0.98. Summed over the polar modes, α is 2.86, and with a mean phonon of 49 meV the length √(ħ/2mω) is 8.9 Å. The polaron is bound by 145 meV, and its mass is 1.7. With the band's anisotropy, the coupling adds to the polaron's mass, to first order, as α = 3.24 would in a round band. By direction and band, the masses run from about 0.58 to 2.4 or more, so one mass stands for them only roughly.", "Holes, at Γ: the conductivity mass is 0.91, and α uses ⟨√m⟩² = 1.2. Summed over the polar modes, α is 3.12, and with a mean phonon of 49 meV the length √(ħ/2mω) is 8.1 Å. The polaron is bound by 160 meV, and its mass is 2.4. With the band's anisotropy, the coupling adds to the polaron's mass, to first order, as α = 4.43 would in a round band. By direction and band, the masses run from about 0.33 to 5.6 or more, so one mass stands for them only roughly. None of these numbers for the holes counts as a value, since in r²SCAN another valley, or a flat stretch of the band, lies within 0.05 eV of their edge, and the model leaves that out.", "Each band within 0.12 eV of an edge is calculated out to 0.4 Å⁻¹ from it, and interpolated smoothly between the calculated directions. The conductivity mass is from the carriers' mean squared speed in those bands, by Boltzmann's weights. Their kT is set to two fifths of the phonons' energy, so that a parabolic band's current would be carried at that energy.", "For the coupling and the range of masses, a band is taken as a parabola in each direction, which understates α and the polaron's mass where it flattens further out. Where it doesn't reach the phonons' energy, the parabola is fitted where it comes nearest to that, and is rough. In the coupling, a split-off band counts by its Boltzmann factor at 300 K, or is left out if it's over 0.04 eV away and flat in some direction. A polaron's mass is the conductivity mass times the factor that Feynman's whole solution gives for the ellipsoid that best fits its band.", "The remaining notes are on the crystal's structure and ground state.", "The crystal lies 60 meV per atom above another structure of this formula, a measured one (COD 1539542) in space group Fm-3m."]}, "run_times": {"this_property": ["r²SCAN DFPT Γ-point phonons, permittivity and Born charges with their ground state (12 atoms, 54 k-points, further k-points of its own for the field's response): 16 s on 16 vCPUs (Intel Xeon).", "r²SCAN single point with band energies, 5 runs (12 atoms, 54 k-points): from 6 s (bands at 1 k-point) to 12 s (bands at 56 k-points) on 4 vCPUs (Intel Xeon), summing to 47 s.", "Together these used 7.4 vCPU-minutes."]}}